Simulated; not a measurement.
{"formula": "Yb2LuBiO6", "space_group": "P2_1/c", "property": "magnetic ground state among collinear orders", "method": {"name": "r²SCAN", "program": "dft", "known_error": "On compounds of Ce, Yb and the actinides in our tests, it told rightly whether a magnet has a net moment or is an antiferromagnet in 29 of 41, and gave moments to 30 of 43 that have no magnetic order. Its competing phases and elements may have used any of our builds. Put on one zero, their energies agreed within 0.13 meV per atom in nine of ten, but about one magnetic run in fifty ended in another state."}, "notes": ["The moments are spins alone, and a site's is that within a sphere whose radius is about 0.4 of its atom's shortest bond.", "The values with spin–orbit coupling rest on a further run, with no atom moved and the spins started along c. All the others leave it out.", "r²SCAN binds trivalent Yb too weakly, by about 0.6 eV for each Yb atom beyond its usual error, and divalent YbCl₂ by 0.4, in our tests against measurement. It also puts Yb's filled 4f levels too high, which narrows the gap of a compound of divalent Yb or closes it.", "Beside the open 4f shell of trivalent Ce, Eu or Yb, the gap in r²SCAN usually opens at the 4f levels, and was 4 to 8 times too narrow in our tests on five oxides."], "caution": "Some of these results are doubtful; see the notes after them.", "values": {"magnetic_order": "antiferromagnetic", "kind_of_order_is_decided_in_this_method": false, "net_moment_μB_per_formula_unit": 0.0, "site_moments_μB": {"Yb": [0.87, -0.87]}, "with_spin_orbit": {"sizes_of_spin_moments_μB": {"Yb": 0.79}}, "without_it_on_the_same_k_points": {"sizes_of_spin_moments_μB": {"Yb": 0.87}}, "list_of_orders": [{"order": "the ground state's order (spins opposed in all of the Yb–Yb pairs at 3.73 Å, none at 4.11 Å, none at 4.18 Å and all at 4.70 Å)", "energy_meV_per_magnetic_atom": -1.4}, {"order": "spins opposed in none of the Yb–Yb pairs at 3.73 Å, all at 4.11 Å, none at 4.18 Å and all at 4.70 Å", "energy_meV_per_magnetic_atom": -1.3}, {"order": "spins opposed in all of the Yb–Yb pairs at 3.73 Å, none at 4.11 Å, all at 4.18 Å and none at 4.70 Å", "energy_meV_per_magnetic_atom": -1.1}, {"order": "spins opposed in none of the Yb–Yb pairs at 3.73 Å, half at 4.11 Å, half at 4.18 Å and all at 4.70 Å", "energy_meV_per_magnetic_atom": -0.9}, {"order": "parallel spins", "energy_meV_per_magnetic_atom": 0}]}, "structure": {"cell": {"a": 5.681, "b": 5.967, "c": 10.039, "beta": 123.68}, "sites": [["Yb", "4e", 0.2832, 0.0464, 0.7793], ["Lu", "2a", 0, 0, 0], ["Bi", "2d", 0.5, 0, 0.5], ["O", "4e", 0.0839, 0.1065, 0.2357], ["O", "4e", 0.296, 0.703, 0.1145], ["O", "4e", 0.3718, 0.1576, 0.0369]], "relaxed_in": "r²SCAN", "starting_structure": "a guess, made by putting other elements into another crystal's structure, and relaxing or resizing it with learned potentials"}, "ground_state": {"method": "r²SCAN", "program": "dft", "energy_above_hull_meV_per_atom": 155}, "notes_on_the_results": {"notes": ["By their coarse meshes of k-points, the list's energies can be several meV off.", "The magnetic order is undecided, since the lowest states are too close to rank with confidence. One of them has a net moment of 1.0 μB per formula unit, and the values are for another. Spins are opposed in all of the Yb–Yb pairs at 3.73 Å and in none at 4.11 Å. The spins form alternating (001) layers, 4.2 Å apart.", "This is the lowest state found from 14 collinear starts. The list's distances and energies, per Yb, are from rougher runs with fewer k-points, on the structure relaxed from parallel spins. With the full k-points, and relaxed only where that promised a gain, this state lies 1.5 meV per Yb below parallel spins. Relaxing this order promised next to no gain, so its structure is the one to which the parallel start relaxed. In the rougher runs, an opposed order at −0.4 meV per Yb has a gap in r²SCAN that is 0.06 eV wider than parallel spins'. The list leaves out further states, from −0.8 up."]}}